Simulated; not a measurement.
{"formula": "LuCoO3", "space_group": "Pnma", "property": "electric field gradients and quadrupole couplings", "method": {"name": "r²SCAN+U (U = 2.3 eV on Co)", "program": "dft", "known_error": "In our tests on 74 crystals, none a known magnet or with a U, 83 quadrupole couplings lay typically 10% from the measured ones, but small ones can be far off, and in four salts with nearly degenerate d orbitals Fe's Mössbauer splittings were mostly 1.6 to 3 times too large."}, "notes": ["The gradients are for atoms at rest. Vzz is the tensor's principal value of largest size. A coupling is the size of eQVzz/h, for the isotope's tabulated quadrupole moment Q (Stone, IAEA, INDC(NDS)-0833, 2021). A site's number counts its element's sites in the structure's order.", "Spin–orbit coupling is left out, which can move the gradients at and beside Lu. In our tests it moved some heavy elements' by next to nothing, and Bi's in Bi₂Se₃ by over half.", "The remaining notes are on the crystal's structure and ground state.", "A real form can lie above another if it is made at high pressure or temperature. DFT can also misrank two forms, as r²SCAN puts rutile above anatase, and hcp Co above bcc.", "In a compound of low-spin Fe, Co or Ni without moments, the gap in r²SCAN+U can be too wide as well as too narrow."], "caution": "Some of these results are doubtful; see the notes after them.", "structure": {"cell": {"a": 5.397, "b": 7.287, "c": 5.059}, "sites": [["Lu", "4c", 0.0752, 0.25, 0.4783], ["Co", "4a", 0, 0, 0], ["O", "4c", 0.4664, 0.25, 0.6087], ["O", "8d", 0.1966, 0.5538, 0.6899]], "relaxed_in": "r²SCAN+U (U = 2.3 eV on Co)", "starting_structure": "a measured one from the Crystallography Open Database"}, "values": {"sites": {"Lu": {"Vzz_1e21_V_per_m2": -16.6, "asymmetry": 0.28, "isotope": "175Lu", "quadrupole_coupling_size_MHz": 1397, "highest_NQR_line_MHz": 297}, "Co": {"Vzz_1e21_V_per_m2": 1.67, "asymmetry": 0.98, "isotope": "59Co", "quadrupole_coupling_size_MHz": 17.0, "highest_NQR_line_MHz": 3.25}, "O1": {"Vzz_1e21_V_per_m2": 9.4, "asymmetry": 0.44, "isotope": "17O", "quadrupole_coupling_size_MHz": 5.82, "highest_NQR_line_MHz": 1.69}, "O2": {"Vzz_1e21_V_per_m2": 9.7, "asymmetry": 0.11, "isotope": "17O", "quadrupole_coupling_size_MHz": 6.0, "highest_NQR_line_MHz": 1.8}}}, "ground_state": {"method": "r²SCAN+U", "program": "dft", "energy_above_hull_meV_per_atom": 24, "magnetic_order": "none"}, "notes_on_the_results": {"notes": ["By Löwdin's projections, Co's d orbitals hold 7.26 electrons, and dxy + dx²−y² − (dxz + dyz)/2 − dz² is +0.03, with z along the axis of Vzz. These counts move charge from anions to cations, so they compare only between sites with like neighbours, and to about 0.03 electron. A positive imbalance makes Vzz more positive, but uneven p orbitals, which aren't counted, often outweigh it.", "Where the asymmetry is near 1, Vzz's sign and axis say little.", "The remaining notes are on the crystal's structure and ground state.", "The crystal lies 24 meV per atom above another structure of this formula, one from our own calculations in space group P2_1/m."]}, "run_times": {"this_property": ["r²SCAN+U single point with electric field gradients (20 atoms, 200 k-points): 62 s on 4 vCPUs (Intel Xeon).", "r²SCAN+U single point (20 atoms, 200 k-points): 61 s on 4 vCPUs (Intel Xeon).", "Together these used 8.2 vCPU-minutes."]}}